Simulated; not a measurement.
{"reaction": "ScCl2 → ScCl + Cl", "what": "Loss of Cl from scandium dichloride as a radical, in the gas", "about": "Each species is calculated as one uncharged molecule in vacuum, in its lowest form found, whatever its form in a real solid, liquid or vapour. Molecules are chosen to fill series, and some have never been made.", "series": ["Loss of Cl from MCl2 as a radical, in the gas", "Loss of X from ScX2 as a radical, in the gas", "Loss of Cl from ScClₙ as a radical, in the gas"], "method": {"program": "The DFT code, in Gaussian basis sets, with all electrons and scalar relativity (X2C).", "structures": "Shapes, conformers and spins were searched with the learned potential OrbMol-v2. The lowest few of each spin were then relaxed in PBE0-D3(BJ), which also gave the harmonic vibrations. That used x2c-TZVPPall on C and H, and the energies' basis on other atoms.", "energies": "Single points on those structures, each with a search for lower electronic states, in x2c-TZVPPall (quadruple zeta from K on) with added diffuse functions, and with no counterpoise correction. Open shells are unrestricted, and so is a singlet where that lowers it. Each species has the spin that is lowest in ωB97M-V, which is the main method. ωB97M(2) is a double hybrid. Its second-order term can fail badly for a partly filled d shell, above all in the first row.", "CCSD(T)": "On restricted Hartree–Fock orbitals, in x2c-TZVPPall, plus MP2's change on going to x2c-QZVPPall with added diffuse functions. Hf to Hg instead have cc-pwCVTZ-PP and cc-pwCVQZ-PP, with core potentials. The valence is correlated, with any shells just under it, and the rest is frozen. It isn't extrapolated to a complete basis.", "thermal_terms": "An ideal gas at 1 bar, of rigid rotors with PBE0-D3(BJ)'s unscaled harmonic vibrations. The entropy of modes under about 100 cm⁻¹ is damped by Grimme's formula. Only one conformer counts, so entropies and free energies of floppy molecules are rough. All the methods share these terms, and the spin–orbit shift.", "charges_and_bond_orders": "Intrinsic charges and spin populations come from the DFT code's own form of intrinsic atomic orbitals, and bond orders are Wiberg–Mayer indices in similar orbitals.", "spin_orbit_coupling": "Only degenerate radicals' first-order lowering is counted, from their PBE0 orbitals, or for a free atom from the DFT code's built-in PBE atom."}, "check_against_measurements": "This reaction counts as unchecked, as the check had too few cases like it. On 30 measured transition metals' bond enthalpies (nearly all to F, Cl or methyl, and none of them to Zr or Hf), ωB97M-V is off by a mean of 18 kJ/mol (4.8%), and passes the marks that were set beforehand.", "check_of_the_search": "Of 139 random reactions that were searched again, with 2.5 times the effort and other random starts, 0 of 263 species and 2 of 32 saddles came out over 4 kJ/mol lower. The largest fall in a barrier was 41 kJ/mol (13%). The reaction enthalpies moved by a mean of 0.1 kJ/mol (0.04%). That leaves out 1 whose repeat hadn't ended.", "doubts": ["Some of these results are doubtful; see the notes after them."], "products_less_reactants": {"enthalpy_at_298_K_kJ_per_mol": {"ωB97M-V": 488.4, "PBE0-D3(BJ)": 496.9, "r²SCAN-D4": 502.8, "ωB97M(2)": 493.0, "CCSD(T)": 484.3}, "agreement": "The 5 values agree on its sign. They span 18 kJ/mol, or 4% of ωB97M-V's.", "its_parts_kJ_per_mol": {"ωB97M-V electronic energy": 492.7, "spin–orbit shift": -3.7, "PBE0-D3(BJ) zero-point energy": -2.7, "heating to 298 K": 2.0}, "PBE0-D3(BJ)_entropy_at_298_K_J_per_mol_K": 100, "ωB97M-V_Gibbs_energy_at_1_bar_kJ_per_mol": {"298 K": 459, "500 K": 437, "700 K": 416}, "D3(BJ)_dispersion's_part_of_PBE0's_value_kJ_per_mol": 3.1}, "the_broken_bond_in_PBE0-D3(BJ)": {"ligand": "Cl", "distances_Å": {"Sc–Cl": 2.284}, "bond_order": 0.89, "relaxed_force_constant_N_per_m": 189, "ligand's_intrinsic_charge_e": -0.49, "ligand's_Bader_charge_e": -0.73, "electronic_energy_to_part_the_unrelaxed_fragments_kJ_per_mol": 501, "their_relaxation_afterwards_kJ_per_mol": {"the rest": -1, "the ligand": 0}}, "ceilings_on_the_rate": {"method": "A rough ceiling, as no path was searched: the equilibrium constant, times the rate at which the two products would rejoin if every collision of hard spheres 5 Å across did so, and at most kT/h. A barrier to rejoining, a change of spin or the need to line up makes the real rate lower, perhaps by powers of ten. It's the forward rate alone, in the high-pressure limit, so a small molecule at a reactor's pressure can be far slower, and a surface far faster. The rates aren't checked against measurements, and an error of 10 kJ/mol changes one 8-fold at 300 °C. The methods share their entropies, whose error can be tenfold too, and isn't in the spread.", "200 °C": {"log10_of_the_rate_per_s": {"ωB97M-V": -38.7, "PBE0-D3(BJ)": -39.6, "r²SCAN-D4": -40.3, "ωB97M(2)": -39.2, "CCSD(T)": -38.3}, "spread_across_methods_in_powers_of_ten": 2.0, "in_ωB97M-V": {"set_by": "the products' parting", "ΔH_kJ_per_mol": 489, "log10_of_the_prefactor_of_exp(−ΔH/RT)_per_s": 15.3}}, "300 °C": {"log10_of_the_rate_per_s": {"ωB97M-V": -29.3, "PBE0-D3(BJ)": -30.1, "r²SCAN-D4": -30.6, "ωB97M(2)": -29.7, "CCSD(T)": -28.9}, "spread_across_methods_in_powers_of_ten": 1.7, "in_ωB97M-V": {"set_by": "the products' parting", "ΔH_kJ_per_mol": 489, "log10_of_the_prefactor_of_exp(−ΔH/RT)_per_s": 15.3}}, "400 °C": {"log10_of_the_rate_per_s": {"ωB97M-V": -22.7, "PBE0-D3(BJ)": -23.3, "r²SCAN-D4": -23.8, "ωB97M(2)": -23.0, "CCSD(T)": -22.4}, "spread_across_methods_in_powers_of_ten": 1.4, "in_ωB97M-V": {"set_by": "the products' parting", "ΔH_kJ_per_mol": 489, "log10_of_the_prefactor_of_exp(−ΔH/RT)_per_s": 15.3}}}, "species": [{"species": "ScCl2", "name": "scandium dichloride", "formula": "Cl2Sc", "spin": "doublet", "⟨S²⟩_in_ωB97M-V": 0.751, "starts_relaxed": {"by the learned potential": 8, "by DFT, until clearly higher": 3}, "in_PBE0-D3(BJ)": {"bonds_to_the_centre": [{"ligand": "Cl", "count": 2, "distances_Å": {"Sc–Cl": 2.284}, "bond_order": 0.89, "relaxed_force_constant_N_per_m": 189, "ligand's_intrinsic_charge_e": -0.49}], "angles_degrees": {"Cl–Sc–Cl": [135]}, "centre's_charge_e": {"intrinsic": 0.98, "Bader": 1.46}, "centre's_intrinsic_spin_population": 1.03, "dipole_moment_D": 3.52, "highest_filled_level_eV": -5.46, "orbital_gap_eV": 2.85, "zero_point_energy_kJ_per_mol": 5.2, "entropy_at_298_K_J_per_mol_K": 300, "strongest_harmonic_infrared_bands_[cm⁻¹,km/mol]": [[350, 75], [462, 177]], "atoms_Å": "Sc 0.000 0.000 0.000; Cl 2.242 -0.283 -0.335; Cl -1.872 -0.150 -1.300"}}, {"species": "ScCl", "name": "scandium monochloride", "formula": "ClSc", "spin": "singlet", "⟨S²⟩_in_ωB97M-V": 0.411, "spins_tried": ["singlet", "triplet"], "electronic_energies_of_other_low_spins_over_this_one_kJ_per_mol": {"triplet": {"ωB97M-V": 7.0, "PBE0-D3(BJ)": -9.9, "r²SCAN-D4": -7.5, "ωB97M(2)": -2.6}}, "starts_relaxed": {"by the learned potential": 18, "by DFT, until clearly higher": 2}, "in_PBE0-D3(BJ)": {"bonds_to_the_centre": [{"ligand": "Cl", "count": 1, "distances_Å": {"Sc–Cl": 2.251}, "bond_order": 1.02, "relaxed_force_constant_N_per_m": 208, "ligand's_intrinsic_charge_e": -0.44}], "centre's_charge_e": {"intrinsic": 0.44, "Bader": 0.71}, "centre's_intrinsic_spin_population": 0.0, "dipole_moment_D": 3.46, "highest_filled_level_eV": -4.97, "orbital_gap_eV": 2.84, "zero_point_energy_kJ_per_mol": 2.5, "entropy_at_298_K_J_per_mol_K": 235, "strongest_harmonic_infrared_bands_[cm⁻¹,km/mol]": [[422, 80]], "atoms_Å": "Sc 0.000 0.000 0.000; Cl 0.051 0.831 2.092"}}, {"species": "Cl", "name": "chlorine atom", "formula": "Cl", "smiles": "[Cl]", "spin": "doublet", "⟨S²⟩_in_ωB97M-V": 0.752}], "notes_on_the_results": {"doubts": ["In ωB97M-V, ScCl is a mixture of spins (⟨S²⟩ is 0.41, against 0.00 for a pure singlet), and its energy isn't corrected for that.", "The methods disagree on the spin of ScCl: the triplet is lower in PBE0-D3(BJ) and r²SCAN-D4 and ωB97M(2). Every value is for the singlet."]}, "run_times": ["search over shapes, conformers and spins, with the learned potential OrbMol-v2, 2 runs (2 to 3 atoms): 13 s each on 4 vCPUs (AMD EPYC).", "PBE0-D3(BJ) relaxations and vibrations, in the DFT code, 3 runs (1 to 3 atoms): 5 to 293 s each on 4 vCPUs (AMD EPYC, Intel Xeon).", "single points in four functionals, with PBE0's charges and bond orders, in the DFT code, 4 runs (1 to 3 atoms): 7 to 130 s each on 4 vCPUs (AMD EPYC, Intel Xeon).", "CCSD(T) in a triple-zeta basis, and MP2 in a quadruple-zeta one, in the DFT code, 3 runs (1 to 3 atoms): 4 to 61 s each on 4 vCPUs (AMD EPYC).", "PBE0-D3(BJ) single points of the two unrelaxed fragments, in the DFT code (2 atoms): 29 s on 4 vCPUs (AMD EPYC)."]}